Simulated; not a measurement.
{"material": "amorphous SiO₂/largely crystalline HfO₂ with an oxide layer of 75% Sn and 25% Mg", "family": "dipole layers between amorphous silica and largely crystalline hafnia", "design": {"dopant": "Sn", "codopant": "Mg", "share": 25}, "added_cations_1e14_per_cm2": {"Mg": 1.81, "Sn": 5.44}, "method": "Learned potentials made this structure. NEP89 quenched the two films, and PET-MAD relaxed them, and then, with every mass set to 25 u, melted the middle of the stack at 5000 K, held it at 3200 K for 4.5 ps, cooled it to 1400 K in 9 ps and then to 100 K, and relaxed it. r²SCAN at 500 eV (PAW, Γ point, dipole correction) then relaxed it for up to 12 steps, towards 0.12 eV/Å. Atoms tagged 0 stayed where the potentials put them, and those tagged 2 moved as one body. The undoped stacks' and crystalline oxides' values were calculated beforehand in the DFT code, with the same PAW files. A threshold shift is the vacuum step of a blank, which is the same stack with a layer of HfO₂, less this stack's.", "check_against_measurements": "This method missed its check: for six elements, differences between mean shifts were 0.32 V off, where 0.25 was allowed and predicting no change gives 0.44. That supports a large change's direction, and not its size. The other quantities are unchecked. No measured shift was compared for Sn.", "limits": "There is no silicon channel, gate metal or fixed charge, and the layer was put at the interface by hand. The potentials have no explicit long-range electrostatics. PET-MAD's energies favour large dipoles more than r²SCAN's do, so it probably exaggerates differences between layers. The slab's free faces can set its gap. The melt's height is fixed by an assumed volume for each oxide, which the added thickness mostly repeats.", "note": "This is one small glass. Its step scatters from glass to glass by 0.6 to 1.2 V, depending on the layer, so only the mean of many is a prediction. A state's shares are as the DFT code divides it among the atoms, and another division would give other shares.", "zero_of_the_shifts": "The blank only adds HfO₂ to HfO₂, which should shift nothing, yet its vacuum step lies 0.26 ± 0.05 V from that of the stack with no layer, for an unknown cause. So the zero of these shifts is unsure by about that much, and those from the blank were mostly more negative than the measured ones. This layer's mean shift is negative from the blank and positive from the stack with no layer, so the calculation doesn't show which way it moves a threshold.", "threshold_shift_of_all_cells_V": {"mean": -0.098, "standard_error": 0.077, "cells": 116, "mean_from_the_stack_with_no_layer": 0.179}, "r2SCAN": {"vacuum_step_hafnia_less_silica_eV": 0.193, "slab_gap_eV": 1.306, "highest_filled_state_shares": {"O": 0.95, "Si": 0.0, "Hf": 0.05, "Sn": 0.0, "Mg": 0.0}, "lowest_empty_state_shares": {"O": 0.57, "Si": 0.02, "Hf": 0.03, "Sn": 0.36, "Mg": 0.0}, "threshold_shift_V": -1.077, "largest_force_left_eV_per_angstrom": 0.101, "dopants": {"Mg": {"effective_coordination_number": 4.7, "oxygen_bond_angstrom": 2.041, "share_of_its_oxygens_on_Si": 0.2, "share_of_its_oxygens_on_Hf": 0.7}, "Sn": {"effective_coordination_number": 4.68, "oxygen_bond_angstrom": 2.012, "share_of_its_oxygens_on_Si": 0.43, "share_of_its_oxygens_on_Hf": 0.43}}, "Si_O_Si_bridges": 42, "oxygens_on_one_Si": 12, "O_O_bonds": 0}, "structure_from_the_learned_potentials": {"cell_angstrom": [10.5, 10.5, 29.0], "elements": "O Si O O O O Si O O O Si O O Si O O Si Si Si O O Si O O O Si Si O Si O O O Si O O Si Si O O Si O Si O Si O O O O Si Si O O Si O O Si O O Si O O O O O O O Si O O O Si O O O Hf O O O O O Hf O O Hf O O Hf O O O Hf O O O Hf O O O Hf O Hf O O O O O O O O O O O Hf O O Hf Hf Hf O O Hf O O Hf Hf Hf Hf Hf Hf Hf O O O Hf Hf Hf O O O O O O Hf O O Sn O O Sn O Sn O O O O O O O O Sn Mg Mg Sn Sn O O", "tags": "0100100010110011011101001011001101001001100010000001001000010111011011111122122211121122122121122121112221121222221121222221212221111111211112121111111111111111111111", "positions_angstrom": [[7.891, 5.193, 6.407], [9.221, 2.087, 10.673], [6.822, 0.282, 8.137], [1.609, 0.13, 8.087], [2.268, 1.27, 10.131], [0.536, 1.276, 5.966], [8.693, 3.921, 7.071], [8.406, 7.182, 8.108], [3.889, 9.646, 12.694], [0.491, 7.145, 8.001], [8.582, 4.869, 10.095], [7.846, 1.659, 9.938], [2.058, 3.404, 5.457], [9.74, 7.282, 9.047], [9.534, 6.182, 10.209], [7.251, 8.979, 9.904], [4.563, 2.6, 8.346], [1.196, 8.57, 10.586], [1.682, 5.806, 11.9], [7.049, 5.306, 10.258], [5.439, 8.671, 7.84], [8.885, 1.619, 16.268], [3.94, 5.146, 5.318], [1.858, 6.798, 5.728], [2.224, 5.66, 10.298], [4.308, 0.776, 6.017], [5.86, 5.984, 11.135], [1.032, 9.836, 11.614], [6.03, 9.64, 8.991], [7.02, 7.79, 5.934], [6.535, 9.933, 12.307], [4.675, 1.412, 11.678], [7.302, 1.797, 8.403], [10.279, 8.63, 9.774], [4.41, 7.724, 5.572], [0.564, 7.515, 6.404], [7.37, 8.641, 11.47], [9.622, 7.086, 5.776], [4.414, 2.258, 5.268], [3.37, 2.129, 10.989], [0.665, 2.389, 14.292], [1.221, 1.483, 8.89], [6.127, 2.892, 8.443], [3.434, 6.524, 6.054], [0.952, 7.409, 11.789], [3.928, 3.719, 7.391], [5.436, 10.142, 5.66], [4.317, 1.161, 7.609], [8.194, 6.815, 6.528], [3.628, 3.622, 5.802], [8.135, 2.38, 7.119], [0.466, 4.846, 12.35], [0.884, 2.815, 6.386], [3.536, 6.479, 7.664], [10.278, 1.694, 9.506], [1.424, 10.497, 6.466], [8.848, 4.271, 8.632], [2.868, 0.084, 5.729], [5.616, 8.594, 6.223], [9.057, 3.652, 11.033], [0.703, 9.109, 6.147], [8.788, 8.69, 12.172], [2.444, 2.577, 12.227], [4.936, 9.926, 10.149], [10.112, 3.799, 6.298], [4.001, 3.016, 9.811], [3.226, 6.629, 9.361], [1.507, 2.741, 7.902], [4.681, 6.45, 10.098], [9.676, 1.356, 12.039], [4.939, 10.332, 11.73], [2.516, 8.121, 9.735], [9.033, 9.13, 14.734], [6.299, 6.18, 15.272], [10.079, 0.669, 22.202], [8.332, 10.053, 21.915], [0.332, 8.34, 18.142], [6.58, 9.731, 23.727], [8.33, 7.329, 21.723], [8.327, 2.079, 21.716], [5.095, 1.768, 16.205], [7.992, 1.428, 17.594], [8.314, 4.491, 13.539], [4.828, 8.583, 23.304], [10.054, 6.081, 20.135], [10.025, 3.32, 19.014], [1.328, 8.585, 23.308], [1.328, 4.806, 21.918], [9.392, 3.154, 16.062], [4.828, 10.054, 21.913], [8.328, 3.33, 23.302], [10.089, 0.974, 20.086], [8.329, 4.804, 21.916], [3.358, 1.194, 15.486], [8.218, 5.369, 19.478], [3.08, 2.038, 23.672], [3.083, 7.289, 23.68], [8.811, 5.571, 17.657], [6.579, 5.918, 22.207], [3.253, 0.7, 20.048], [0.381, 9.175, 16.402], [1.665, 0.742, 18.061], [4.826, 4.806, 21.916], [6.575, 7.29, 23.675], [6.578, 2.038, 23.67], [3.07, 5.97, 20.005], [4.828, 0.572, 17.959], [4.825, 7.33, 21.72], [5.532, 10.288, 15.068], [4.826, 2.079, 21.716], [10.075, 2.037, 23.675], [1.328, 10.054, 21.915], [3.078, 0.669, 22.201], [1.325, 7.332, 21.726], [2.737, 5.967, 13.042], [8.329, 1.949, 19.539], [8.33, 8.582, 23.306], [3.164, 4.572, 18.14], [3.077, 9.731, 23.728], [1.325, 2.082, 21.718], [4.827, 3.33, 23.302], [10.08, 9.729, 23.731], [10.076, 7.287, 23.684], [1.207, 7.135, 19.524], [10.078, 5.92, 22.21], [1.228, 2.123, 19.43], [1.327, 3.332, 23.304], [6.58, 0.667, 22.2], [3.077, 5.92, 22.208], [3.453, 9.718, 14.679], [1.388, 5.717, 18.126], [3.013, 3.22, 19.68], [6.55, 1.04, 20.076], [4.803, 6.762, 16.374], [4.7, 7.162, 19.568], [4.767, 1.974, 19.521], [6.578, 4.478, 23.73], [4.877, 5.722, 18.189], [0.724, 7.814, 14.876], [2.872, 8.441, 19.61], [4.735, 8.278, 17.846], [10.078, 4.478, 23.732], [3.206, 9.925, 18.329], [3.076, 4.478, 23.732], [2.344, 9.403, 16.481], [6.452, 4.664, 14.064], [1.345, 10.212, 14.06], [5.681, 3.104, 14.915], [10.445, 4.501, 17.275], [0.52, 5.168, 15.424], [7.35, 10.08, 14.324], [1.597, 3.244, 17.414], [7.296, 3.639, 19.512], [6.579, 6.38, 20.06], [7.901, 1.321, 14.988], [5.509, 4.99, 12.347], [4.644, 3.053, 17.69], [6.492, 7.348, 11.818], [3.35, 5.436, 16.2], [0.005, 8.691, 13.242], [2.154, 6.273, 14.859], [1.487, 1.715, 16.143], [1.061, 1.231, 12.725], [10.146, 4.091, 14.035], [3.786, 7.836, 15.013], [10.18, 0.61, 16.319]]}, "structure_after_r2SCAN": {"cell_angstrom": [10.5, 10.5, 29.0], "elements": "O Si O O O O Si O O O Si O O Si O O Si Si Si O O Si O O O Si Si O Si O O O Si O O Si Si O O Si O Si O Si O O O O Si Si O O Si O O Si O O Si O O O O O O O Si O O O Si O O O Hf O O O O O Hf O O Hf O O Hf O O O Hf O O O Hf O O O Hf O Hf O O O O O O O O O O O Hf O O Hf Hf Hf O O Hf O O Hf Hf Hf Hf Hf Hf Hf O O O Hf Hf Hf O O O O O O Hf O O Sn O O Sn O Sn O O O O O O O O Sn Mg Mg Sn Sn O O", "tags": "0100100010110011011101001011001101001001100010000001001000010111011011111122122211121122122121122121112221121222221121222221212221111111211112121111111111111111111111", "positions_angstrom": [[7.891, 5.193, 6.407], [9.204, 2.097, 10.648], [6.822, 0.282, 8.137], [1.609, 0.13, 8.087], [2.27, 1.32, 10.134], [0.536, 1.276, 5.966], [8.693, 3.921, 7.071], [8.406, 7.182, 8.108], [3.811, 9.821, 12.612], [0.491, 7.145, 8.001], [8.561, 4.888, 10.092], [7.834, 1.653, 9.932], [2.058, 3.404, 5.457], [9.74, 7.282, 9.047], [9.532, 6.186, 10.201], [7.241, 8.982, 9.887], [4.563, 2.6, 8.346], [1.185, 8.625, 10.531], [1.688, 5.897, 11.813], [7.035, 5.352, 10.212], [5.439, 8.671, 7.84], [8.756, 1.981, 16.01], [3.94, 5.146, 5.318], [1.858, 6.798, 5.728], [2.23, 5.723, 10.224], [4.308, 0.776, 6.017], [5.837, 6.044, 11.076], [1.02, 9.903, 11.539], [6.03, 9.64, 8.991], [7.02, 7.79, 5.934], [6.512, 9.98, 12.262], [4.758, 1.494, 11.58], [7.302, 1.797, 8.403], [10.26, 8.664, 9.716], [4.41, 7.724, 5.572], [0.564, 7.515, 6.404], [7.347, 8.672, 11.46], [9.622, 7.086, 5.776], [4.414, 2.258, 5.268], [3.402, 2.181, 10.966], [0.594, 2.647, 14.167], [1.221, 1.483, 8.89], [6.127, 2.892, 8.443], [3.434, 6.524, 6.054], [0.922, 7.47, 11.716], [3.928, 3.719, 7.391], [5.436, 10.142, 5.66], [4.317, 1.161, 7.609], [8.194, 6.815, 6.528], [3.628, 3.622, 5.802], [8.135, 2.38, 7.119], [0.514, 4.866, 12.192], [0.884, 2.815, 6.386], [3.536, 6.479, 7.664], [10.27, 1.712, 9.484], [1.424, 10.497, 6.466], [8.848, 4.271, 8.632], [2.868, 0.084, 5.729], [5.616, 8.594, 6.223], [9.015, 3.654, 11.03], [0.703, 9.109, 6.147], [8.786, 8.695, 12.09], [2.524, 2.646, 12.221], [4.918, 9.95, 10.113], [10.112, 3.799, 6.298], [3.981, 3.077, 9.776], [3.227, 6.694, 9.326], [1.507, 2.741, 7.902], [4.691, 6.546, 10.032], [9.66, 1.353, 12.001], [4.935, 10.402, 11.677], [2.512, 8.186, 9.679], [8.981, 9.39, 14.619], [6.247, 6.532, 15.066], [9.93, 1.074, 21.957], [8.182, 10.458, 21.67], [0.177, 8.744, 17.965], [6.43, 10.136, 23.482], [8.181, 7.734, 21.478], [8.178, 2.484, 21.471], [5.012, 2.094, 16.095], [7.754, 1.838, 17.27], [8.3, 4.967, 13.334], [4.679, 8.988, 23.059], [9.926, 6.454, 19.88], [9.865, 3.682, 18.758], [1.179, 8.99, 23.063], [1.178, 5.212, 21.673], [9.239, 3.527, 15.798], [4.679, 10.459, 21.668], [8.179, 3.735, 23.057], [9.931, 1.358, 19.825], [8.18, 5.209, 21.671], [3.293, 1.518, 15.325], [8.077, 5.757, 19.252], [2.93, 2.443, 23.426], [2.934, 7.694, 23.435], [8.662, 5.951, 17.414], [6.429, 6.323, 21.962], [3.093, 1.081, 19.825], [0.262, 9.536, 16.23], [1.552, 1.107, 17.84], [4.677, 5.211, 21.671], [6.426, 7.695, 23.43], [6.428, 2.443, 23.424], [2.92, 6.352, 19.762], [4.72, 0.909, 17.788], [4.676, 7.736, 21.475], [5.484, 10.577, 14.972], [4.677, 2.485, 21.471], [9.926, 2.442, 23.43], [1.179, 10.46, 21.67], [2.929, 1.074, 21.956], [1.176, 7.738, 21.48], [2.734, 6.112, 12.95], [8.164, 2.321, 19.284], [8.181, 8.988, 23.061], [3.022, 4.953, 17.966], [2.928, 10.136, 23.483], [1.176, 2.487, 21.473], [4.678, 3.735, 23.056], [9.931, 10.134, 23.486], [9.927, 7.692, 23.439], [1.072, 7.515, 19.307], [9.929, 6.325, 21.964], [1.078, 2.486, 19.21], [1.178, 3.738, 23.059], [6.431, 1.072, 21.955], [2.928, 6.326, 21.963], [3.397, 10.004, 14.597], [1.26, 6.124, 17.864], [2.864, 3.596, 19.48], [6.409, 1.425, 19.828], [4.733, 7.051, 16.199], [4.575, 7.535, 19.348], [4.614, 2.349, 19.325], [6.428, 4.884, 23.484], [4.767, 6.06, 18.014], [0.666, 8.07, 14.773], [2.747, 8.807, 19.392], [4.64, 8.622, 17.621], [9.928, 4.883, 23.487], [3.087, 10.288, 18.146], [2.927, 4.884, 23.486], [2.241, 9.721, 16.324], [6.455, 4.946, 13.964], [1.288, 10.439, 13.968], [5.764, 3.38, 14.838], [10.304, 4.887, 17.07], [0.436, 5.47, 15.216], [7.295, 10.33, 14.268], [1.449, 3.618, 17.235], [7.162, 4.023, 19.268], [6.45, 6.773, 19.814], [7.944, 1.615, 14.62], [5.441, 5.046, 12.262], [4.506, 3.406, 17.507], [6.464, 7.385, 11.8], [3.304, 5.711, 16.011], [-0.022, 8.869, 13.126], [2.097, 6.547, 14.726], [1.425, 2.067, 16.008], [1.032, 1.436, 12.682], [10.065, 4.336, 13.89], [3.683, 8.115, 14.873], [10.04, 0.975, 16.171]]}, "run_times": ["melt and quench of 2 cells with the learned potential PET-MAD, 64 runs (166 atoms): 2,126 to 6,181 s each on 4 vCPUs (AMD EPYC, Intel Xeon).", "r²SCAN relaxation, 127 runs (166 atoms): 137 to 1,280 s each on 16 vCPUs (AMD EPYC, Intel Xeon).", "HSE06 single point, 4 runs (166 atoms): 487 to 764 s each on 16 vCPUs (AMD EPYC, Intel Xeon)."]}